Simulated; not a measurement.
{"formula": "LiFe(PO4)(OH)", "space_group": "P-1", "property": "lattice thermal conductivity", "of": {"temperature_K": 300}, "method": {"name": "the phonons' Boltzmann equation with three-phonon, four-phonon and isotope scattering but none by spins, and wave-like tunnelling between branches, on forces from r²SCAN+U", "program": "The DFT code, phono3py 4.13 and FourPhonon 1.3, with our own scripts for the force constants", "known_error": "In our test of r²SCAN near 300 K on 44 crystals that are bonded in three dimensions, it lay typically 13% above single crystals' measured values and 50% above polycrystals', and one in ten was off by a factor of 2. None of those was a metal or a magnet, or held hydrogen."}, "notes": ["The conductivity is a mean over directions, for the perfect lattice as it is at 0 K, whether or not that survives to this temperature.", "The force constants were fitted to the forces in 70 randomly displaced supercells, with Born charges found by perturbation theory with PBEsol+U, on the crystal as relaxed in that, with a U of 3.5 eV on Fe.", "The forces are those of the antiferromagnetic state that was calculated, at 0 K. Heat that the spins carry is left out, and so is their scattering of phonons. That scattering would lower the lattice's part, above all where the spins are disordered. In our test at 300 K, MnF₂, MnO and MnTe, and NiO and Fe₂O₃ with a U, came out at 0.7 to 1.4 times their measured conductivities, but Cr₂O₃ at 3.4 times.", "The strongest bonds set the cubic forces' share, which says little of a loosely held atom.", "The carriers' medians are weighted by the heat that each mode carries, and that of the free path needn't be the product of the other two. These medians follow whichever modes still carry the heat, so more scattering can raise them.", "Branches are counted from the lowest at each wavevector.", "The phonons' mesh has 405 wavevectors, and a listed mode's share of the heat is that of all its equivalent wavevectors together. The modes nearest Γ also stand for the longer waves that the mesh misses, so their shares, and those of the lowest frequencies, depend on the mesh.", "Tunnelling between branches is in the conductivity, and is left out of the shares of the heat and of the medians.", "Hydrogen's zero-point motion is large, and its effect on the force constants is left out. In our test, r²SCAN gave LiH 1.5 times its measured conductivity, and NaH 3 times a pressed pellet's.", "An element's sites are numbered in the order in which the structure lists them.", "The heat capacity and the diffusivity too are the vibrations' alone.", "Wavevectors q are in the reciprocal axes of the conventional cell.", "The remaining notes are on the crystal's structure and ground state.", "In our tests on oxides, the gap in r²SCAN with a U missed measured ones by 0.5 eV on average, and was about as often too wide as too narrow.", "r²SCAN+U can choose the wrong magnetic order, or give one to a crystal that really has none."], "values": {"conductivity_W_per_m_K": 5.9, "conductivity_by_axis_W_per_m_K": {"a": 5.7, "b": 6.7, "c": 5.5}, "principal_conductivities_W_per_m_K": [5.3, 5.7, 6.7], "isotopically_pure_conductivity_W_per_m_K": 5.9, "conductivity_in_100_nm_grains_W_per_m_K": 4.3, "conductivity_by_axis_within_one_100_nm_grain_W_per_m_K": {"a": 4.2, "b": 4.8, "c": 4.1}, "frequency_below_which_heat_is_carried_in_100_nm_grains_cm-1": {"50%": 95, "90%": 198}, "percent_of_heat_by_the_lowest_three_branches_in_100_nm_grains": 75, "lattice_thermal_diffusivity_mm2_per_s": 2.2, "isochoric_heat_capacity_MJ_per_m3_K": 2.67, "heat_carriers": {"median_free_path_nm": 31, "median_speed_km_per_s": 3.8, "median_lifetime_ps": 7.0, "percent_of_heat_capacity_that_carries_half_the_heat": 0.81}, "frequency_below_which_heat_is_carried_cm-1": {"50%": 78, "90%": 176}, "percent_of_heat_by_frequency_cm-1": {"0 to 50": 20, "50 to 75": 25, "75 to 100": 20, "100 to 125": 13, "125 to 150": 7, "150 to 175": 5, "175 to 200": 3, "200 to 225": 2, "225 to 250": 1, "over 250": 5}, "percent_of_heat_by_branch": {"1": 29, "2": 30, "3": 22, "4": 4, "5": 2, "6": 2, "7 to 54": 11}, "modes_that_carry_the_most_heat": [{"branch": 3, "at": "q = (0, 1/9, 0)", "equivalent_wavevectors": 2, "frequency_cm-1": 60, "speed_km_per_s": 7.8, "lifetime_ps": 16, "percent_of_heat": 3.1}, {"branch": 2, "at": "q = (1/9, 0, 0)", "equivalent_wavevectors": 2, "frequency_cm-1": 37, "speed_km_per_s": 4.5, "lifetime_ps": 33, "percent_of_heat": 2.4}, {"branch": 1, "at": "q = (1/9, 0, 0)", "equivalent_wavevectors": 2, "frequency_cm-1": 30, "speed_km_per_s": 3.8, "lifetime_ps": 46, "percent_of_heat": 2.3}, {"branch": 1, "at": "q = (0, 1/9, 0)", "equivalent_wavevectors": 2, "frequency_cm-1": 29, "speed_km_per_s": 3.8, "lifetime_ps": 46, "percent_of_heat": 2.2}, {"branch": 3, "at": "q = (1/9, 0, −1/5)", "equivalent_wavevectors": 2, "frequency_cm-1": 71, "speed_km_per_s": 6.6, "lifetime_ps": 11, "percent_of_heat": 2.0}, {"branch": 3, "at": "q = (0, 0, 1/5)", "equivalent_wavevectors": 2, "frequency_cm-1": 67, "speed_km_per_s": 6.2, "lifetime_ps": 13, "percent_of_heat": 2.0}, {"branch": 2, "at": "q = (0, 1/9, 0)", "equivalent_wavevectors": 2, "frequency_cm-1": 34, "speed_km_per_s": 4.5, "lifetime_ps": 28, "percent_of_heat": 1.8}, {"branch": 1, "at": "q = (0, 1/9, −1/5)", "equivalent_wavevectors": 2, "frequency_cm-1": 38, "speed_km_per_s": 3.6, "lifetime_ps": 32, "percent_of_heat": 1.8}], "heat_capacity_weighted_anharmonic_linewidth_percent_of_frequency": 2.8, "cubic_forces_at_classical_thermal_displacements_percent_of_harmonic": 16, "four_phonon_percent_of_heat_carrying_phonons_scattering": 9, "tunnelling_percent_of_conductivity": 8}, "structure": {"cell": {"a": 5.111, "b": 5.358, "c": 7.305, "alpha": 106.32, "beta": 109.22, "gamma": 97.92}, "sites": [["Li", "2i", 0.2532, 0.6068, 0.1747], ["Fe", "1a", 0, 0, 0], ["Fe", "1b", 0, 0, 0.5], ["H", "2i", 0.3574, 0.0675, 0.3451], ["P", "2i", 0.3239, 0.6357, 0.77], ["O", "2i", 0.1131, 0.6543, 0.8815], ["O", "2i", 0.1611, 0.9537, 0.2775], ["O", "2i", 0.2665, 0.7856, 0.6164], ["O", "2i", 0.314, 0.34, 0.665], ["O", "2i", 0.3674, 0.2448, 0.0667]], "relaxed_in": "r²SCAN+U (U = 2.5 eV on Fe)", "starting_structure": "a measured one from the Crystallography Open Database"}, "ground_state": {"method": "r²SCAN+U", "program": "dft", "energy_above_hull_meV_per_atom": 0, "magnetic_order": "antiferromagnetic"}, "notes_on_the_results": {"notes": ["The direction of the lowest principal value lies 4° from the normal to a and b.", "The conductivity would be 10% higher without four-phonon scattering, and unchanged in the relaxation-time approximation.", "Our own correction for the longest sound waves, which phono3py's mesh samples poorly, gives 15% of the conductivity.", "The grains' walls are taken to scatter every phonon. The conductivity in grains includes 0.45 W/(m K) of tunnelling, which was calculated again with the walls' scattering added to the modes' widths. The values by axis within one grain include tunnelling.", "Tunnelling isn't calculated again for the mean values without four-phonon scattering and with one isotope of each element, but is held at 0.45 W/(m K).", "By the fitted force constants, the lowest optical mode at Γ is 130 cm⁻¹, with 90% of its kinetic energy on O (47% on O3 and 34% on O4); and the lowest mode of the waves that double the cell, at q = (0, 0, 1/2), is 78 cm⁻¹, moving the atoms mostly along a, with 52% of its kinetic energy on O (22% on O5 and 15% on O1), 24% on Fe (24% on Fe1) and 19% on P. A mode can be low because its atoms are heavy, so these shares needn't show which atom is held most loosely.", "A separate calculation of its harmonic spectrum, by frozen waves, found no imaginary mode at its own wavevectors."]}, "run_times": {"this_property": ["Drawing of randomly displaced supercells: 5 s on 4 vCPUs (AMD EPYC).", "r²SCAN+U single point, 74 runs (spin-polarised): from 16 s (108 atoms, 4 k-points) to 99 s (180 atoms, 2×2×2 k-mesh) on 16 vCPUs, summing to 48 min.", "PBEsol+U single point, 2 runs (36 atoms, spin-polarised): 9 s (36 k-points) and 22 s (120 k-points) on 16 vCPUs.", "PBEsol+U relaxation (36 atoms, 36 k-points, spin-polarised, 7 steps): 25 s on 16 vCPUs (AMD EPYC).", "PBEsol+U single point with band energies, 2 runs (36 atoms, 120 k-points, spin-polarised): 34 s (bands at 52 k-points) and 55 s (bands at 131 k-points) on 16 vCPUs (AMD EPYC).", "PBEsol+U DFPT permittivity and Born charges with their ground state (36 atoms, 48 k-points, further k-points of its own for the field's response, spin-polarised): 67 s on 16 vCPUs (AMD EPYC).", "phono3py and FourPhonon, phonon Boltzmann transport with three-phonon scattering and randomly sampled four-phonon processes, after a fit of force constants to given forces (18 atoms, 405 three-phonon q-points): 17 min on 16 vCPUs (AMD EPYC).", "Together these used 18 vCPU-hours."]}}